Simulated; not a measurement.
{"formula": "Ag2HgSnTeSe3", "space_group": "Cm", "property": "Seebeck coefficient against doping and temperature", "of": {"carriers": "electrons"}, "method": {"name": "Boltzmann equation at a constant relaxation time, on HSE06's bands with spin–orbit coupling, as our own script fitted them to its levels and r²SCAN's", "program": "The DFT code and BoltzTraP2 26.3.1", "known_error": "In our tests on five undoped semimetals at 300 K, it had the wrong sign in two, and missed the measured coefficients by 8 to 79 μV/K, while it gave another, Fe₂VAl, a false gap of about 1 eV. In later tests with the DFT code on ScAs and WSi₂, whose bands overlap by over 1 eV, it had the right signs, and missed their small coefficients by up to 7 μV/K. In our tests on 16 doped crystals with gaps under 1 eV in r²SCAN, it missed 66 measured coefficients by 20 μV/K in the median, and nine in ten by under 70."}, "notes": ["BoltzTraP2 interpolated the bands from 331 k-points that symmetry leaves distinct, and misses further points near the edges by about 3 meV.", "The undoped values hang on the gap, and the coefficient above all on the assumption that electrons and holes have the same relaxation time. At 300 K they hold only for a perfect crystal, since a real one's defects can outnumber so few carriers.", "Each mass is that of one parabolic band with as many electrons and the same conductivity or Seebeck coefficient. Those are of the electrons alone, and count the undoped crystal's own among them.", "The values without an axis are for grains of all orientations side by side. In so low a symmetry the axes are the conductivity's principal ones, which are found anew at each doping and temperature.", "While one sign of carrier conducts, the coefficient depends on how the relaxation time changes with energy, and not on its length. The second set of values has scattering in proportion to the density of states, which in doped crystals missed measurements by more, nearly always falling short, and sometimes had the wrong sign.", "Doping only moves the Fermi level in the static crystal's bands, which is crude at 10²¹ per cm³. Phonon drag and polarons are left out, and whether the crystal can be so doped or so heated isn't calculated.", "The remaining notes are on the crystal's structure and ground state.", "r²SCAN+rVV10 puts Cu's and Ag's filled d levels too high, so such a compound's gap is typically 0.6 to 1.1 eV too narrow, and can close."], "caution": "Some of these results are doubtful; see the notes after them.", "values": {"net_doping_per_cm3": [1e+18, 1e+19, 1e+20, 1e+21], "seebeck_coefficient_microvolt_per_K": {"300 K": [-134, -58, null, null], "600 K": [-188, -106, null, null], "900 K": [-128, -142, null, null]}, "seebeck_coefficient_with_scattering_by_density_of_states_microvolt_per_K": {"300 K": [-77, -17, null, null], "600 K": [-135, -33, null, null], "900 K": [-117, -58, null, null]}, "seebeck_coefficient_by_axis_microvolt_per_K": {"best conducting": {"300 K": [-127, -56, null, null], "600 K": [-161, -101, null, null], "900 K": [-69, -130, null, null]}, "second": {"300 K": [-139, -60, null, null], "600 K": [-205, -112, null, null], "900 K": [-158, -152, null, null]}, "third": {"300 K": [-140, -59, null, null], "600 K": [-212, -107, null, null], "900 K": [-187, -147, null, null]}}, "conductivity_over_relaxation_time_1e18_per_ohm_m_s": {"300 K": [0.43, 2.4, null, null], "600 K": [0.42, 2.3, null, null], "900 K": [0.96, 2.3, null, null]}, "conductivity_over_relaxation_time_by_axis_1e18_per_ohm_m_s": {"best conducting": {"300 K": [0.56, 2.8, null, null], "600 K": [0.53, 2.7, null, null], "900 K": [1.2, 2.6, null, null]}, "second": {"300 K": [0.37, 2.4, null, null], "600 K": [0.38, 2.3, null, null], "900 K": [0.9, 2.2, null, null]}, "third": {"300 K": [0.35, 2.1, null, null], "600 K": [0.35, 2.0, null, null], "900 K": [0.77, 1.9, null, null]}}, "undoped_seebeck_coefficient_microvolt_per_K": {"300 K": -269, "600 K": -149, "900 K": -110}, "undoped_seebeck_coefficient_with_scattering_by_density_of_states_microvolt_per_K": {"300 K": -398, "600 K": -189, "900 K": -126}, "undoped_seebeck_coefficient_by_axis_microvolt_per_K": {"best conducting": {"300 K": -184, "600 K": -80, "900 K": -40}, "second": {"300 K": -339, "600 K": -182, "900 K": -145}, "third": {"300 K": -350, "600 K": -234, "900 K": -187}}, "undoped_conductivity_over_relaxation_time_1e18_per_ohm_m_s": {"300 K": 0.0088, "600 K": 0.23, "900 K": 0.87}, "undoped_conductivity_over_relaxation_time_by_axis_1e18_per_ohm_m_s": {"best conducting": {"300 K": 0.012, "600 K": 0.32, "900 K": 1.1}, "second": {"300 K": 0.0071, "600 K": 0.2, "900 K": 0.8}, "third": {"300 K": 0.0067, "600 K": 0.18, "900 K": 0.68}}, "undoped_carriers_of_each_sign_per_cm3": {"300 K": 1.5e+16, "600 K": 5.9e+17, "900 K": 3e+18}, "fermi_level_above_the_conduction_band_bottom_eV": {"300 K": [0.05, 0.21, null, null], "600 K": [0.01, 0.19, null, null], "900 K": [0.04, 0.16, null, null]}, "conductivity_mass_in_electron_masses": {"300 K": [0.066, 0.12, null, null], "600 K": [0.087, 0.12, null, null], "900 K": [0.11, 0.13, null, null]}, "seebeck_mass_in_electron_masses": {"300 K": [0.052, 0.091, null, null], "600 K": [0.065, 0.09, null, null], "900 K": [0.085, 0.099, null, null]}, "highest_power_factor_over_relaxation_time_1e10_W_per_m_K2_s": {"300 K": 0.83, "600 K": 3.0, "900 K": 8.3}, "doping_at_that_power_factor_per_cm3": {"300 K": 1e+19, "600 K": 7e+19, "900 K": 9e+19}, "seebeck_coefficient_at_that_power_factor_microvolt_per_K": {"300 K": -55, "600 K": -54, "900 K": -86}, "with_a_coefficient_of_at_least_100_microvolt_per_K": {"highest_power_factor_over_relaxation_time_1e10_W_per_m_K2_s": {"300 K": 0.78, "600 K": 2.7, "900 K": 5.8}, "doping_at_that_power_factor_per_cm3": {"300 K": 7e+17, "600 K": 1e+19, "900 K": 3e+19}, "seebeck_coefficient_at_that_power_factor_microvolt_per_K": {"300 K": -158, "600 K": -100, "900 K": -101}}, "gap_of_these_bands_eV": 0.23}, "structure": {"cell": {"a": 8.707, "b": 8.533, "c": 7.527, "beta": 124.39}, "sites": [["Ag", "4b", 0, 0.227, 0], ["Hg", "2a", 0.4573, 0, 0.4825], ["Sn", "2a", 0.9608, 0, 0.482], ["Te", "2a", 0.3457, 0, 0.7621], ["Se", "2a", 0.8391, 0, 0.7203], ["Se", "4b", 0.3599, 0.2592, 0.2341]], "relaxed_in": "r²SCAN+rVV10", "starting_structure": "a calculated one from the Open Quantum Materials Database"}, "ground_state": {"method": "r²SCAN+rVV10", "program": "dft", "energy_above_hull_meV_per_atom": 33, "magnetic_order": "none"}, "notes_on_the_results": {"notes": ["The bands are r²SCAN's, corrected by a fit to HSE06's own levels at 62 k-points. Near the edges the fit misses a point that is left out of it by about 19 meV, on average.", "The bands have a gap of 0.23 eV, against next to no gap or overlap in r²SCAN with spin–orbit coupling. HSE06 was made self-consistent on a thin k-mesh, which can widen a narrow gap by about 0.05 eV.", "Within 0.3 eV of their bottom, the conduction bands have minima at a point near k = (0.03, 0, −0.02) (one valley, with one spin). Here k is in the reciprocal axes of the conventional cell. Near the valence band's top the fit misses one of HSE06's own levels by 54 meV. Near the conduction band's bottom the fit misses one of HSE06's own levels by 25 meV, so a valley there may be only the fit's, and the electrons' masses and coefficients may be well off. Valleys with a barrier of under 15 meV between them count as one. Where the coupling parts the spins, a valley that is named for a point may lie beside it.", "If the real crystal has a gap, even HSE06 may leave it too narrow or closed, since the structure was relaxed without one, which can move the bonds that set it.", "The undoped crystal's own electrons and holes change the coefficient by 10 μV/K or more up to 10¹⁸ per cm³ at 600 K and up to 10¹⁹ at 900 K, and the second set's often at heavier doping and lower temperature too. Those values hang on the gap, and on giving electrons and holes the same relaxation time.", "A null Seebeck coefficient at one doping is where the Fermi level would lie over 0.5 eV beyond the gap, which wasn't calculated.", "The highest power factor is sought among the dopings of 10¹⁷ to 10²¹ per cm³ that give the coefficient the carriers' own sign, and leave the Fermi level within 0.5 eV of the gap. At 600 and 900 K it is still rising at one of those limits. At 300, 600 and 900 K its coefficient is under 100 μV/K in size, so the carriers' own conduction of heat would leave a poor thermoelectric."]}, "run_times": {"this_property": ["r²SCAN single point, 2 runs (8 atoms): 8 s (45 k-points) and 22 s (180 k-points) on 4 vCPUs (AMD EPYC).", "r²SCAN single point (8 atoms, 384 k-points): 22 s on 16 vCPUs (AMD EPYC).", "r²SCAN single point with band energies (8 atoms, 200 k-points, bands at 304 k-points): 27 s on 16 vCPUs (AMD EPYC).", "r²SCAN single point with band energies (8 atoms, 200 k-points, bands at 16 k-points): 29 s on 4 vCPUs (AMD EPYC).", "r²SCAN+SOC single point with band energies, 9 runs (8 atoms, 245 k-points): from 44 s (bands at 19 k-points) to 2.2 min (bands at 84 k-points) on 16 vCPUs (AMD EPYC), summing to 10 min.", "Gaussian-process model of a hybrid's correction to the bands, 5 runs: 2 s each on 4 vCPUs (AMD EPYC), summing to 10 s.", "HSE06+SOC single point with band energies, 4 runs (8 atoms, 16 k-points, light settings): from 3.7 min (bands at 12 k-points) to 4.6 min (bands at 18 k-points) on 16 vCPUs (AMD EPYC), summing to 17 min.", "BoltzTraP2, band interpolation and Boltzmann transport (8 atoms, 8 bands, 331 irreducible k-points): 16 s on 4 vCPUs (AMD EPYC).", "BoltzTraP2, band interpolation and search for valleys (8 atoms, 8 bands, 331 irreducible k-points): 13 s on 4 vCPUs (AMD EPYC).", "Together these used 7.5 vCPU-hours."]}}